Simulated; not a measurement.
{"title": "Os dissolved in IrO₂", "series": ["Guests in IrO₂, between the sites", "Guests in IrO₂, on the Ir site", "Guests in IrO₂, on the O site", "Os in conducting borides, oxides and phosphides, between the sites", "Os in conducting borides, oxides and phosphides, on a metal's site", "Os in conducting borides, oxides and phosphides, on a non-metal's site"], "method": "Plane-wave PAW DFT in our DFT code, in a neutral periodic cell of the ideal crystal, of fixed size, at 0 K, with no zero-point energy or spin–orbit coupling. The learned potential PET-MAD-S 1.6 proposed starting structures, and gives none of the values. r²SCAN relaxed them with quicker settings: a 2×2×2 k-mesh, a smearing of 0.2 eV, coarser grids, larger cores for a host's late metals, and plane waves that fade out around 390 eV. r²SCAN's energies are single points at those structures, on a 5×5×5 mesh (interpolated from a coarser one) with that cutoff at 570 eV and a search for lower electronic and magnetic states, and are extrapolated from a smearing of 0.1 eV to none. PBEsol, RPBE and optB86b-vdW gave single points on the coarse mesh, with spin only where r²SCAN has moments and with those structures stretched to each one's own lattice, and take r²SCAN's correction for the mesh.", "definitions": "A solution energy is that of putting one guest atom in the crystal, and is positive where that costs energy. The guest comes from hexagonal close-packed Os. A removed host atom goes to a reservoir at either of two limits. Each is where the host meets that pure element (face-centred cubic Ir; O₂ gas) or, if that comes first, where the other element's vacancies cost nothing. Each method has its own limits, which are named as in r²SCAN. These are outer bounds, which ignore antisites, the host's other compounds and any that the guest would form. A relaxation volume is by how much the defect would swell the crystal at a fixed shape (which the bulk modulus also assumes), from the cell's pressure. The strain energy is roughly what that swelling would take off the solution energy, and hasn't been taken off. A route's highest saddle includes the making of any vacancy, and so is its activation energy in equilibrium, along its easiest direction. Routes and sites that aren't listed aren't compared, and may be lower.", "known_errors": "These solution energies haven't been checked against measurements. Interstitials' barriers in compounds haven't been checked against measurements. In compounds, activation energies were on average 51% off the measured ones, and 9 of 10 were too high. That misses our mark for the values. In tests, a final mesh 1.6 times as dense moved 9 solution energies by 0.03 eV on average (0.9% of their size, and 0.06 eV at most). Cells of twice the size moved 15 solution energies by 0.05 eV on average (1.4% of their size, and 0.19 eV at most). VASP in our DFT code's place moved 9 solution energies by 0.01 eV on average (0.3% of their size, and 0.03 eV at most).", "doubts": ["Some of these results are doubtful; see the notes after them."], "host": {"name": "IrO₂", "structure": "rutile", "space_group": "P4_2/mnm (136)", "r²SCAN lattice constants, Å": [4.488, 4.488, 3.161], "r²SCAN bulk modulus, GPa": 305, "supercell": "144 sites, at least 12.69 Å from their images", "formation energy, eV per atom": {"r²SCAN": -0.95, "PBEsol": -0.88, "RPBE": -0.61, "optB86b-vdW": -0.95}, "r²SCAN mean Bader charges, e": {"Ir": 1.86, "O": -0.93}, "r²SCAN chemical potentials, in eV from the pure elements'": {"Ir-rich": {"Ir": 0.0, "O": -1.43}, "O-rich": {"Ir": -2.86, "O": 0.0}}}, "sites": {"on the Ir site": {"solution energy, eV": {"against pure Ir": {"r²SCAN": -0.54, "PBEsol": -0.5, "RPBE": -0.52, "optB86b-vdW": -0.56}, "Ir-rich": {"r²SCAN": -0.54, "PBEsol": -0.5, "RPBE": -0.52, "optB86b-vdW": -0.56}, "O-rich": {"r²SCAN": -3.4, "PBEsol": -3.16, "RPBE": -2.35, "optB86b-vdW": -3.4}}, "agreement": "r²SCAN, PBEsol, RPBE and optB86b-vdW put its value against pure Ir from -0.56 to -0.50 eV, a spread of 11% of r²SCAN's value.", "in r²SCAN": {"guest's nearest atoms' distances, Å": {"O": [1.92, 1.92, 1.98, 1.98, 1.98, 1.98]}, "guest's Bader charge, e": 2.16, "guest's Bader volume, Å³": 11.3, "guest's moment, μB": 0.0, "relaxation volume, Å³": 0.2, "those distances in the perfect crystal, Å": {"O": [1.96, 1.96, 1.99, 1.99, 1.99, 1.99]}, "guest's distance from the site, Å": 0.0, "largest move of a host atom, Å": 0.03, "strain energy of the fixed cell, eV": 0.0, "atoms around the guest (x y z from it, Å)": "O -1.36 -1.36 0.00; O 1.36 1.36 0.00; O -0.85 0.85 -1.57; O 0.85 -0.85 -1.57; O -0.85 0.85 1.57; O 0.85 -0.85 1.57; Ir 0.00 0.00 -3.17; Ir 0.00 0.00 3.17; O -3.10 1.38 0.00; O 3.10 -1.38 0.00; O 1.38 -3.10 0.00; O -1.38 3.10 0.00"}}, "on the O site": {"solution energy, eV": {"against pure O": {"r²SCAN": 7.31, "PBEsol": 7.48, "RPBE": 6.48, "optB86b-vdW": 7.27}, "Ir-rich": {"r²SCAN": 5.88, "PBEsol": 6.15, "RPBE": 5.57, "optB86b-vdW": 5.85}, "O-rich": {"r²SCAN": 7.31, "PBEsol": 7.48, "RPBE": 6.48, "optB86b-vdW": 7.27}}, "agreement": "r²SCAN, PBEsol, RPBE and optB86b-vdW put its value against pure O from 6.48 to 7.48 eV, a spread of 14% of r²SCAN's value.", "in r²SCAN": {"guest's nearest atoms' distances, Å": {"O": [2.15, 2.54, 2.54, 2.54, 2.54, 2.73], "Ir": [2.21, 2.29, 2.29, 2.78]}, "guest's Bader charge, e": 0.86, "guest's Bader volume, Å³": 14.2, "guest's moment, μB": 0.0, "relaxation volume, Å³": 13.0, "those distances in the perfect crystal, Å": {"Ir": [1.96, 1.99, 1.99], "O": [2.43]}, "guest's distance from the site, Å": 0.87, "largest move of a host atom, Å": 0.24, "strain energy of the fixed cell, eV": 0.1, "atoms around the guest (x y z from it, Å)": "O -1.87 1.07 0.00; Ir -0.73 -2.08 0.00; Ir 1.59 0.35 1.61; Ir 1.59 0.35 -1.61; O -1.60 -1.13 1.61; O -1.60 -1.13 -1.61; O 0.30 1.92 -1.63; O 0.30 1.92 1.63; O 2.47 1.16 0.00; Ir -0.63 2.71 0.00; O 0.15 -2.84 1.59; O 0.15 -2.84 -1.59; O 0.69 -0.51 -3.19; O 0.69 -0.51 3.19; Ir -2.94 0.33 -1.60; Ir -2.94 0.33 1.60; O 2.92 -1.06 -1.58; O 2.92 -1.06 1.58"}}, "added, as an interstitial": {"solution energy, eV": {"r²SCAN": 5.6, "PBEsol": 5.83, "RPBE": 5.59, "optB86b-vdW": 5.59}, "agreement": "r²SCAN, PBEsol, RPBE and optB86b-vdW put it from 5.59 to 5.83 eV, a spread of 4% of r²SCAN's value.", "in r²SCAN": {"form": "The guest is on a site of Ir, 0.12 Å from its centre. An atom of Ir (2.4 Å from the guest) lies off the sites, 2.02 Å from an atom of O.", "guest's nearest atoms' distances, Å": {"O": [1.88, 1.94, 1.99, 2.01, 2.11, 2.12], "Ir": [2.44]}, "guest's Bader charge, e": 1.93, "guest's Bader volume, Å³": 11.3, "guest's moment, μB": 0.0, "relaxation volume, Å³": 15.0, "atoms around the guest (x y z from it, Å)": "O 1.32 1.34 0.04; O 0.77 -0.89 -1.54; O 0.78 -0.88 1.61; O -0.91 0.86 -1.57; O -1.35 -1.62 -0.04; O -0.79 0.96 1.71; Ir -2.30 -0.05 0.82; Ir -0.10 -0.05 -3.14; Ir -0.04 -0.05 3.25; O 3.00 -1.44 0.04; O 1.28 -3.16 0.04; O -1.50 3.09 0.05; Ir 2.16 2.20 -1.55; Ir 2.17 2.20 1.64", "strain energy of the fixed cell, eV": 0.14}}}, "compared": {"Ir-rich": {"lowest of these sites": {"r²SCAN": "Ir site", "PBEsol": "Ir site", "RPBE": "Ir site", "optB86b-vdW": "Ir site"}, "each route's highest saddle over the guest on its lowest site, eV": {"as an interstitial": {"r²SCAN": 6.53, "PBEsol": 6.81, "RPBE": 6.59, "optB86b-vdW": 6.65}, "by Ir vacancies": {"r²SCAN": 8.53, "PBEsol": 7.64, "RPBE": 6.23, "optB86b-vdW": 7.59}}, "lowest of these routes": {"r²SCAN": "as an interstitial", "PBEsol": "as an interstitial", "RPBE": "by Ir vacancies", "optB86b-vdW": "as an interstitial"}}, "O-rich": {"lowest of these sites": {"r²SCAN": "Ir site", "PBEsol": "Ir site", "RPBE": "Ir site", "optB86b-vdW": "Ir site"}, "each route's highest saddle over the guest on its lowest site, or in a pair with a vacancy where that lies lower, eV": {"as an interstitial": {"r²SCAN": 9.39, "PBEsol": 9.6, "RPBE": 8.53, "optB86b-vdW": 9.67}, "by Ir vacancies": {"r²SCAN": 5.68, "PBEsol": 5.12, "RPBE": 4.52, "optB86b-vdW": 4.93}}, "such a pair's depth under the lowest site, with its vacancy paid for and with no clusters, eV": {"on Ir sites": {"r²SCAN": -0.47, "PBEsol": 0.13, "RPBE": 0.11, "optB86b-vdW": 0.18}}, "lowest of these routes": {"r²SCAN": "by Ir vacancies", "PBEsol": "by Ir vacancies", "RPBE": "by Ir vacancies", "optB86b-vdW": "by Ir vacancies"}}}, "notes_on_the_results": {"doubts": ["The route as an interstitial has doubts, which its own record lists."]}, "run_times": ["r²SCAN relaxation of the perfect supercell, in our DFT code (144 atoms): 59 s on 16 vCPUs (AMD EPYC).", "r²SCAN single points at the full cutoff, on the fine mesh with a search for lower electronic states, and on the coarse mesh, in our DFT code (144 atoms): 539 s on 32 vCPUs (AMD EPYC).", "single points in PBEsol, RPBE, optB86b-vdW, in our DFT code (144 atoms): 159 s on 8 vCPUs (AMD EPYC).", "relaxations of a reference crystal or molecule in each functional, in our DFT code, 8 runs (1 to 6 atoms): 8 to 46 s each on 8 vCPUs (AMD EPYC).", "a search for single sites' forms with the learned potential PET-MAD-S 1.6, which only proposes structures, 2 runs (144 atoms): 140 to 195 s each on 4 vCPUs (AMD EPYC).", "r²SCAN relaxations of one site, in our DFT code, 2 runs (144 atoms): 265 to 517 s each on 8 vCPUs (AMD EPYC 9755).", "r²SCAN single points at the full cutoff, on the fine mesh with a search for lower electronic states, and on the coarse mesh, in our DFT code, 7 runs (144 to 145 atoms): 59 to 92 s each on one H100.", "single points in PBEsol, RPBE, optB86b-vdW, in our DFT code, 3 runs (144 to 145 atoms): 11 to 69 s each on one H100.", "a search for forms and paths with the learned potential PET-MAD-S 1.6, which only proposes structures (145 atoms): 1,081 s on 8 vCPUs (AMD EPYC).", "a stretch of the search for the lowest path, which is many r²SCAN relaxations and elastic bands, in our DFT code (145 atoms): 440 s on one H100."]}